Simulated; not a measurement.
{"formula": "CdSnSbP", "space_group": "Cc", "property": "point defect", "of": {"defect": "Sb on P's site"}, "method": {"name": "r²SCAN+rVV10 supercell at one k-point, searched from several starting structures in PBEsol, corrected for its size, and set against HSE06's band edges", "program": "VASP 6.6.1, with our DFT code for the band edges and the permittivity, and pydefect 0.10.1 for the correction", "known_error": "This sort of defect wasn't checked systematically, but donors' levels deeper than 0.1 eV were 0.4 eV from measured ones on average, and anion vacancies' 0.6 eV; formation energies were 0.5 eV off for Schottky and Frenkel pairs, nearly all in halides, and a like calculation of neutral oxygen vacancies was 0.8 eV off."}, "caution": "Some of these results are doubtful; see the notes after them.", "structure": {"cell": {"a": 8.801, "b": 8.81, "c": 7.432, "beta": 125.24}, "sites": [["Cd", "4a", 0, 0.1485, 0], ["Sn", "4a", 0.0355, 0.3877, 0.5012], ["Sb", "4a", 0.1457, 0.121, 0.7504], ["P", "4a", 0.1446, 0.3806, 0.251]], "relaxed_in": "r²SCAN+rVV10", "starting_structure": "a calculated one from the Open Quantum Materials Database"}, "values": {"host_band_gap_eV": 0.59, "stable_charges": [0], "transition_levels": [], "formation_energy_with_fermi_level_at_valence_band_top_eV": {"+1": 0.4, "0": 0.12}, "formation_energy_with_fermi_level_in_mid_gap_eV": 0.12, "growth_for_these_energies": {"favours_the_defect": "most", "chemical_potentials_from_elements_at_0_K_eV": {"Sb": 0.0, "P": -0.22}, "in_equilibrium_with": ["the phases into which the crystal would decompose, in its place", "solid CdSnP₂ from the Materials Project", "solid CdSnSb₂ from the Materials Project"]}}, "ground_state": {"method": "r²SCAN+rVV10", "program": "our DFT code", "energy_above_hull_meV_per_atom": 20, "magnetic_order": "none"}, "notes_on_the_results": {"notes": ["Charges from +2 to −2 were calculated, in a supercell of 48 atoms whose images lie 11.5 Å apart. There, at one mean-value k-point, away from Γ, VASP relaxed 17 defect structures with PBEsol, and then, with r²SCAN+rVV10, the best at each charge that the defect held. A relaxation stops, often at its first step in the second functional, once it is predicted to gain under 4 meV more in the first or 8 meV in the second, and that gain is counted. One that runs out of steps may have up to 50 meV left. The size correction (after Kumagai and Oba) uses a static permittivity of 13.7 to 14.7 by axis, from our DFT code's perturbation theory with r²SCAN. That functional gives this crystal a direct gap of only 0.31 eV, so the permittivity is a rough one, from a coarse k-mesh that avoids the points of high symmetry.", "Aligned by the mean electrostatic potential, HSE06's valence-band top lies 0.17 eV below r²SCAN+rVV10's, and its conduction-band bottom 0.14 eV above r²SCAN+rVV10's, whose gap is 0.29 eV with the supercell's settings. These values leave out spin–orbit coupling, which narrows the ground state's gap by 0.07 eV. Unless it is said below, a deep level stays put while those edges move, so its depth changes by that edge's shift.", "The defect is neutral at every Fermi level, with no level in the gap. No positive state was found to be stable in the gap (though the crossing (+1/0) lies only 0.27 eV inside the valence band).", "At a charge of 0, it has 2 Cd at 2.77 Å and 2 Sn at 2.77 Å, where P had 2 Sn at 2.54 Å and 2 Cd at 2.56 Å.", "These energies put the crystal 20 meV per atom above its competing phases of other formulas, which is within the functional's error, so it is taken as level with them, which narrows the chemical potentials' range or fixes them.", "With the Fermi level at the valence-band top, the formation energy is 3.56 eV at a charge of −2. By these runs that charge is never stable, and in a larger cell the defect may not keep it.", "At a charge of +1, where it isn't stable, the last carriers may be the band's own, which only so small a cell holds near the defect. An electron that might trap itself beside it wasn't sought. Only the nearest neighbours are listed, so longer bonds may be left out.", "The remaining notes are on the crystal's structure and ground state.", "In r²SCAN+rVV10, a gap as narrow as this crystal's is often half the real one, or less."]}, "run_times": {"this_property": ["Our DFT code, r²SCAN single point, 2 runs (8 atoms): 9 s (36 k-points) and 16 s (180 k-points) on 4 vCPUs (Intel Xeon 6975P-C).", "Our DFT code, r²SCAN single point with band energies, 5 runs (8 atoms): from 8 s (100 k-points, bands at 1 k-point) to 52 s (100 k-points, bands at 177 k-points) on 4 vCPUs, summing to 1.8 min.", "Our DFT code, HSE06 single point with band energies (8 atoms, 75 k-points, bands at 4 k-points): 2.3 min on 16 vCPUs (AMD EPYC).", "Our DFT code, r²SCAN DFPT permittivity and Born charges with their ground state (8 atoms, 32 k-points): 2.9 min on 4 vCPUs (AMD EPYC 9R45).", "Our DFT code, r²SCAN DFPT Γ-point phonons with their ground state (8 atoms, 32 k-points): 21 min on 4 vCPUs (AMD EPYC 9R45).", "pydefect, finite-size charge corrections, 15 runs: 2 to 3 s each on 4 vCPUs (AMD EPYC), summing to 40 s.", "Its runs, timed or not, include those on the perfect crystal, and any on an element, but not those behind its hull of competing phases."]}}